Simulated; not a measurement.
{"series": "Sn in the voids of amorphous Ta–N", "what_changes": "the share of N", "about": "These values are gathered from the members' own records, and the series may have further members that aren't given here. A pair of members is compared in the methods that have both. The methods disagree on it if two put it in opposite orders, each by more than any stated margin, and it's otherwise too close to tell if one is within that margin. Signs are counted likewise. A percentage is null where the mean size is within the margin. Agreement between methods doesn't show that they're right.", "quantities": [{"quantity": "the mean solution energy of an extra atom that was put into a void, against its element, in eV", "methods_and_checks": ["Plane-wave PAW DFT, on paths that a learned potential proposed, in cells of 100 to 120 atoms that learned potentials quenched. The other methods are single points on them, and PBEsol's and RPBE's are scaled to their own volumes. This missed its check. It rests on three loose measurements of Cu's activation energy, with a mark of 25% on average. The last probably includes the energy of solution, and our mean top over the element is 58% under it. We found no value that we could use for amorphous Ta–N, Ta–Si–N, Ti–Si–N, W–N or a carbide. In 32 scored cases in metallic glasses the same barrier was on average 53% off, and too low in all. So these single hops' barriers and rates shouldn't be taken for those of long-range diffusion. No solution energy was checked. Sites differ, so in nitrides and carbides a case's mean solution energy has a standard error of about 0.24 eV (34% of its typical size), and its mean barrier one of 0.23 eV (18%). In other hosts those are 0.16 eV (26%) and 0.18 eV (16%)."], "members": [{"member": "amorphous Ta₄N", "r²SCAN": 0.05, "PBEsol": 0.07, "RPBE": 0.26}, {"member": "amorphous Ta₂N", "note": "In 1 of 6 places it took a host atom's site. Its record has doubts on 3 of 6 places.", "PBEsol": 0.26, "RPBE": 0.65}, {"member": "amorphous TaN", "note": "In 1 of 6 places it took a host atom's site. Its record has doubts on 2 of 6 places.", "PBEsol": 1.73, "RPBE": 2.1}, {"member": "amorphous Ta₄N₅", "note": "Its record has doubts on 3 of 6 places.", "r²SCAN": 1.64, "PBEsol": 1.21, "RPBE": 1.79}]}, {"quantity": "the mean barrier of the lowest single hop that was found from where it came to rest, in eV", "methods_and_checks": ["Plane-wave PAW DFT, on paths that a learned potential proposed, in cells of 100 to 120 atoms that learned potentials quenched. The other methods are single points on them, and PBEsol's and RPBE's are scaled to their own volumes. This missed its check. It rests on three loose measurements of Cu's activation energy, with a mark of 25% on average. The last probably includes the energy of solution, and our mean top over the element is 58% under it. We found no value that we could use for amorphous Ta–N, Ta–Si–N, Ti–Si–N, W–N or a carbide. In 32 scored cases in metallic glasses the same barrier was on average 53% off, and too low in all. So these single hops' barriers and rates shouldn't be taken for those of long-range diffusion. No solution energy was checked. Sites differ, so in nitrides and carbides a case's mean solution energy has a standard error of about 0.24 eV (34% of its typical size), and its mean barrier one of 0.23 eV (18%). In other hosts those are 0.16 eV (26%) and 0.18 eV (16%)."], "members": [{"member": "amorphous Ta₄N", "r²SCAN": 2.29, "PBEsol": 2.24, "RPBE": 2.11}, {"member": "amorphous Ta₂N", "note": "In 1 of 6 places it took a host atom's site. Its record has doubts on 3 of 6 places.", "r²SCAN": 2.08, "PBEsol": 2.2, "RPBE": 1.95}, {"member": "amorphous TaN", "note": "In 1 of 6 places it took a host atom's site. Its record has doubts on 2 of 6 places.", "r²SCAN": 2.54, "PBEsol": 2.51, "RPBE": 2.3}, {"member": "amorphous Ta₄N₅", "note": "Its record has doubts on 3 of 6 places.", "r²SCAN": 2.25, "PBEsol": 2.0, "RPBE": 2.11}], "agreement": {"margin": 0.05, "all methods": {"on_each_member's_sign": {"agree": 4, "disagree": 0}, "on_each_pair's_order": {"agree": 3, "disagree": 1, "too_close_to_tell": 2}}, "PBEsol against r²SCAN": {"on_each_member's_sign": {"agree": 4, "disagree": 0}, "on_each_pair's_order": {"agree": 3, "disagree": 1, "too_close_to_tell": 2}, "mean_difference": -0.0525, "mean_absolute_difference_as_percent_of_the_mean_size": 4.9, "mean_absolute_difference_in_changes_between_members_as_percent_of_their_mean_size": 79.6}, "RPBE against r²SCAN": {"on_each_member's_sign": {"agree": 4, "disagree": 0}, "on_each_pair's_order": {"agree": 5, "disagree": 0, "too_close_to_tell": 1}, "mean_difference": -0.173, "mean_absolute_difference_as_percent_of_the_mean_size": 7.5, "mean_absolute_difference_in_changes_between_members_as_percent_of_their_mean_size": 26.1}}}, {"quantity": "the mean energy at that hop's top, against the guest's element, in eV", "methods_and_checks": ["Plane-wave PAW DFT, on paths that a learned potential proposed, in cells of 100 to 120 atoms that learned potentials quenched. The other methods are single points on them, and PBEsol's and RPBE's are scaled to their own volumes. This missed its check. It rests on three loose measurements of Cu's activation energy, with a mark of 25% on average. The last probably includes the energy of solution, and our mean top over the element is 58% under it. We found no value that we could use for amorphous Ta–N, Ta–Si–N, Ti–Si–N, W–N or a carbide. In 32 scored cases in metallic glasses the same barrier was on average 53% off, and too low in all. So these single hops' barriers and rates shouldn't be taken for those of long-range diffusion. No solution energy was checked. Sites differ, so in nitrides and carbides a case's mean solution energy has a standard error of about 0.24 eV (34% of its typical size), and its mean barrier one of 0.23 eV (18%). In other hosts those are 0.16 eV (26%) and 0.18 eV (16%)."], "members": [{"member": "amorphous Ta₄N", "r²SCAN": 2.34, "PBEsol": 2.31, "RPBE": 2.37}, {"member": "amorphous Ta₂N", "note": "In 1 of 6 places it took a host atom's site. Its record has doubts on 3 of 6 places.", "r²SCAN": 2.65, "PBEsol": 2.46, "RPBE": 2.6}, {"member": "amorphous TaN", "note": "In 1 of 6 places it took a host atom's site. Its record has doubts on 2 of 6 places.", "r²SCAN": 4.56, "PBEsol": 4.25, "RPBE": 4.41}, {"member": "amorphous Ta₄N₅", "note": "Its record has doubts on 3 of 6 places.", "r²SCAN": 3.89, "PBEsol": 3.21, "RPBE": 3.9}], "agreement": {"margin": 0.05, "all methods": {"on_each_member's_sign": {"agree": 4, "disagree": 0}, "on_each_pair's_order": {"agree": 6, "disagree": 0}}, "PBEsol against r²SCAN": {"on_each_member's_sign": {"agree": 4, "disagree": 0}, "on_each_pair's_order": {"agree": 6, "disagree": 0}, "mean_difference": -0.302, "mean_absolute_difference_as_percent_of_the_mean_size": 9.0, "mean_absolute_difference_in_changes_between_members_as_percent_of_their_mean_size": 26.2}, "RPBE against r²SCAN": {"on_each_member's_sign": {"agree": 4, "disagree": 0}, "on_each_pair's_order": {"agree": 6, "disagree": 0}, "mean_difference": -0.04, "mean_absolute_difference_as_percent_of_the_mean_size": 1.8, "mean_absolute_difference_in_changes_between_members_as_percent_of_their_mean_size": 7.6}}}]}